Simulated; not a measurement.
{"formula": "LaSe2", "space_group": "P2_1/c", "property": "point defect", "of": {"defect": "interstitial H"}, "method": {"name": "r²SCAN+rVV10 supercell at one k-point, searched from several starting structures in PBEsol, corrected for its size, and set against HSE06's band edges", "program": "VASP 6.6.1, with our DFT code for the band edges and the permittivity, and pydefect 0.10.1 for the correction", "known_error": "This sort of defect wasn't checked systematically, but donors' levels deeper than 0.1 eV were 0.4 eV from measured ones on average, and anion vacancies' 0.6 eV; formation energies were 0.5 eV off for Schottky and Frenkel pairs, nearly all in halides, and a like calculation of neutral oxygen vacancies was 0.8 eV off."}, "notes": ["Charges from +1 to −1 were calculated, in a supercell of 48 atoms whose images lie 12.0 Å apart. There, at one mean-value k-point, away from Γ, VASP relaxed 13 defect structures with PBEsol, and then, with r²SCAN+rVV10, the best at each charge that the defect held. A relaxation stops, often at its first step in the second functional, once it is predicted to gain under 4 meV more in the first or 8 meV in the second, and that gain is counted. One that runs out of steps may have up to 50 meV left. The size correction (after Kumagai and Oba) uses a static permittivity of 17 to 41 by axis.", "H₂ is taken as no richer than at 1000 K and 1 bar, and all else is at 0 K.", "Only its likeliest places were calculated, so a lower one may have been missed. Only the nearest neighbours are listed, so longer bonds may be left out."], "caution": "Some of these results are doubtful; see the notes after them.", "values": {"host_band_gap_eV": 0.68, "stable_charges": [1, -1], "transition_levels": [{"charges": "+1/-1", "above_valence_band_eV": 0.55, "below_conduction_band_eV": 0.13}], "formation_energy_with_fermi_level_at_valence_band_top_eV": {"+1": 1.38, "-1": 2.47}, "formation_energy_with_fermi_level_in_mid_gap_eV": 1.71, "growth_for_these_energies": {"favours_the_defect": "most", "chemical_potentials_from_elements_at_0_K_eV": {"H": -0.71}, "in_equilibrium_with": ["H₂ gas at 1000 K and 1 bar"]}}, "structure": {"cell": {"a": 8.585, "b": 4.262, "c": 8.516, "beta": 90.16}, "sites": [["La", "4e", 0.2236, 0.2211, 0.3727], ["Se", "4e", 0.1344, 0.7418, 0.1253], ["Se", "4e", 0.4978, 0.6762, 0.384]], "relaxed_in": "r²SCAN+rVV10", "starting_structure": "a calculated one from the Materials Project"}, "ground_state": {"method": "r²SCAN+rVV10", "program": "our DFT code", "energy_above_hull_meV_per_atom": 0, "magnetic_order": "none"}, "notes_on_the_results": {"notes": ["Aligned by the mean electrostatic potential, HSE06's valence-band top lies 0.18 eV below r²SCAN+rVV10's, and its conduction-band bottom 0.05 eV above r²SCAN+rVV10's, whose gap is 0.44 eV with the supercell's settings. Unless it is said below, a deep level stays put while those edges move, so its depth changes by that edge's shift.", "The level (+1/−1) takes more than one electron at once (negative U), and there the charge 0 lies 0.12 eV higher by a hydrogen-like estimate.", "At a charge of +1, it has 1 Se at 1.61 Å. At a charge of −1, it has 1 Se at 1.51 Å.", "Much of the conduction-band bottom lies on La, whose 4f levels r²SCAN+rVV10 misplaces, so the defect's levels are less sure than usual.", "H is bonded at −1 as it is at +1, so it isn't a hydride there, and the two electrons are on the host.", "The remaining notes are on the crystal's structure and ground state.", "In r²SCAN+rVV10, a gap as narrow as this crystal's is often half the real one, or less."]}, "run_times": {"this_property": ["Our DFT code, r²SCAN single point, 2 runs (12 atoms): 10 s (36 k-points) and 18 s (108 k-points) on 4 vCPUs (AMD EPYC).", "Our DFT code, r²SCAN single point with band energies (12 atoms, 72 k-points, bands at 147 k-points): 20 s on 16 vCPUs (AMD EPYC).", "Our DFT code, r²SCAN single point with band energies, 3 runs (12 atoms, 72 k-points): from 13 s (bands at 4 k-points) to 19 s (bands at 31 k-points) on 4 vCPUs (AMD EPYC), summing to 49 s.", "Our DFT code, HSE06 single point with band energies (12 atoms, 72 k-points, bands at 2 k-points): 6.6 min on 16 vCPUs (AMD EPYC).", "Our DFT code, r²SCAN DFPT Γ-point phonons, permittivity and Born charges with their ground state (12 atoms, 72 k-points, 270-point k-mesh for the density and further k-points of its own for the field's response): 4.4 min on 16 vCPUs (AMD EPYC).", "pydefect, finite-size charge corrections, 13 runs: 2 s each on 4 vCPUs (AMD EPYC), summing to 26 s.", "Its runs, timed or not, include those on the perfect crystal, and any on an element, but not those behind its hull of competing phases."]}}